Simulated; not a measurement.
{"property": "adsorption energy", "adsorbate": "CF3COOH", "adsorbate_name": "trifluoroacetic acid", "adsorbate_formula": "C2HF3O2", "surface": "Mo(110), with half a layer of O in threefold hollows (2×1)", "series": ["Adsorption of the carboxylic acids, RCOOH, on Mo(110), with half a layer of O in threefold hollows (2×1), changing the group R", "Adsorption of CF3COOH on metals with adsorbed O, changing the metal, with its usual cover of O", "Adsorption of CF3COOH on the metals, nitrides and oxides that meet in selective deposition, changing the surface"], "definition": "The energy of the slab with one adsorbate, less those of the relaxed clean slab and the free adsorbate, so that a negative one means binding. It has no zero-point, thermal or spin–orbit term.", "method": "Plane-wave PAW DFT, with a dipole correction and Gaussian smearing of 0.2 eV, extrapolated to none. r²SCAN+rVV10 relaxed the slabs at a cutoff of 570 eV with a Γ-centred 3×3 mesh. rev-vdW-DF2 and vdW-DF2 each relaxed the lowest structure and its references again, with no search of its own (so a looser form may be lower in it) and with the slab scaled to its own lattice, at 510 eV (570 for vdW-DF2). The free adsorbate is in a box, at Γ with 0.01 eV of smearing. The DFT code's cutoffs are the middle of a smooth edge, and its single points have its search for lower electronic states. The slab's runs have no spin.", "slab": "The slab was cut from the bulk crystal, with 4 atomic layers. The lowest 2 are held at the bulk's places. Its cell has 64 Mo and 8 O, and one adsorbate on one side, which is 0.89 per nm².", "search": "The learned potential PET-MAD with D3 and another learned potential proposed poses from 240 starts and 48 further moves. DFT took a few steps in 13 trials, and went on to relax 10. The search was for the whole molecule, and didn't look for its reactions, whose products may lie much lower. Starts were put in contact, so a barrier may lie between the gas and a structure here.", "known_errors": "This sort of face wasn't checked against measurements. On others r²SCAN+rVV10 mostly bound small adsorbates too strongly, with mean errors of 23% for atoms, radicals and CO on bare metals, 31% for other molecules there and 41% on bare conducting compounds. Against the RPA on its own structures, on Cu, Ru, Mo and TiN, r²SCAN+rVV10 bound molecules more strongly by 0.42 eV on average (44%, in 38 cases), and atoms and radicals by 0.45 eV (12%, in 17). rev-vdW-DF2 did so by 21% and 13%. In 70 random cases, two searches that were at least as thorough as this one differed by over 0.05 eV in five (by up to 1.2 eV, or about 50%), and in a sixth only one of them found a minimum with the molecule whole. So a lower structure is missed in a few per cent or more. In 25 cases, 1.3 to 2 times the area moved the energy by 0.02 eV on average (1%), and 0.19 at most. On ten metallic faces two more held layers moved CO's and O's energies by 0.06 eV on average (2%), and by 0.13 at most.", "notes": ["The pattern of O is borrowed from W(110)."], "adsorption_energy_eV": {"r²SCAN+rVV10": -1.19, "rev-vdW-DF2": -0.99, "vdW-DF2": -0.73}, "agreement": "The 3 functionals agree on the sign. They span 0.46 eV, or 39% of r²SCAN+rVV10's value.", "lower_product_from_another_start": {"about": "So in r²SCAN+rVV10 the whole adsorbate is at best metastable. The barrier to this wasn't calculated and may be high, and other products may lie lower.", "binding": "It is split into C2F3O2 (bonded to the surface's Mo) and H (bonded to the surface's Mo). Within the adsorbate 1 O–H bond opened.", "energy_from_the_same_zero_eV": {"r²SCAN+rVV10": -1.67, "rev-vdW-DF2": -1.38, "vdW-DF2": -1.12}}, "log10_of_the_desorption_rate_per_s": {"about": "Only an estimate, which takes the binding energy for the barrier. Its prefactor of 1e16 per second is assumed, and could be off by two or three powers of ten. Each 0.1 eV of error in the energy is about another, and r²SCAN+rVV10 mostly binds too strongly, so the true rate is probably higher, and may lie outside the range. A reaction may come first.", "150 °C": {"r²SCAN+rVV10": 2, "range_over_the_functionals": [2, 7]}, "300 °C": {"r²SCAN+rVV10": 6, "range_over_the_functionals": [6, 10]}}, "in_r²SCAN+rVV10": {"geometry": {"about": "A bond here is a distance within 0.4 Å of the sum of two covalent radii, or 0.3 Å with H.", "binding": "1 of its O is bonded to 2 Mo of the surface. It donates 1 hydrogen bond.", "bonds_to_the_surface": {"adsorbate O (which had bonds to 1 C) to surface Mo (which had 2 O among its neighbours)": {"ang": [2.26], "bond_index_ICOBI": [0.21]}, "adsorbate O (which had bonds to 1 C) to surface Mo (which had 1 O among its neighbours)": {"ang": [2.28], "bond_index_ICOBI": [0.18]}}, "hydrogen_bonds_ang": [{"adsorbate O–H···O": 1.38}], "height_of_its_lowest_O_over_the_outermost_O_ang": 0.72, "its_most_changed_bonds_free_and_adsorbed_ang": {"O–H": [[0.969, 1.085]], "C–O": [[1.335, 1.269], [1.194, 1.249]], "C–F": [[1.34, 1.33], [1.34, 1.338], [1.326, 1.328]]}, "largest_move_in_the_slab_but_for_H_ang": {"O": 0.11}, "shortest_distance_to_its_periodic_images_ang": 7.32}, "parts_of_the_energy_eV": {"straining_the_slab": 0.16, "straining_the_adsorbate": 0.48, "joining_the_two_in_those_shapes": -1.83}, "rVV10's_term_within_the_whole_eV": -0.38, "bader_charges_e": {"net_on_the_adsorbate's_atoms": -0.05, "at_its_closest_bonds_before_and_after": {"surface Mo (which had 2 O among its neighbours)": [0.62, 0.72], "adsorbate O (which had bonds to 1 C)": [-1.18, -1.27], "surface Mo (which had 1 O among its neighbours)": [0.37, 0.55]}}, "dipole_of_the_free_adsorbate_debye": 2.21, "work_function_clean_and_covered_eV": [5.17, 4.93], "d_band_centre_of_the_clean_site_from_the_fermi_level_eV": {"Mo": -0.29}, "other_relaxed_structures": [{"binding": "1 of its C is bonded to 1 Mo of the surface; 1 of its O is bonded to 2 Mo of the surface; 1 of its O is bonded to 1 Mo of the surface.", "closest_bonds": ["adsorbate C (which had bonds to 1 C and 2 O) to surface Mo (which had 1 O among its neighbours), 2.18 Å", "adsorbate O (which had bonds to 1 C) to surface Mo (which had 1 O among its neighbours), 2.13 Å"], "energy_from_the_same_zero_eV": -1.17}], "structure": {"about": "In Å, from the slab's nearest atom, with z along the outward normal.", "cell_ang": [[10.891, 0.0, 0.0], [-3.63, 10.268, 0.0], [0.0, 0.0, 29.0]], "adsorbate": ["O 1.18 -0.15 2.14", "C 2.36 -0.46 1.80", "O 2.73 -0.71 0.63", "C 3.44 -0.45 2.90", "F 4.36 -1.37 2.64", "F 4.02 0.76 2.90", "F 2.91 -0.68 4.09", "H 0.55 -0.09 1.27"], "nearest_atoms_of_the_slab": ["O 0.00 0.00 0.00", "Mo 1.43 -0.90 -1.20", "Mo 4.04 -0.88 -1.22", "O 0.88 -2.60 -0.11", "O 5.48 0.01 -0.08", "Mo 0.50 1.64 -1.23", "Mo 3.11 1.79 -1.32", "Mo -1.43 -0.81 -1.29", "O -0.92 2.58 -0.10", "Mo 2.31 -3.51 -1.24", "O 4.54 2.57 -0.11", "O 6.35 -2.56 -0.10"]}}, "as_the_other_functionals_relaxed_it": {"rev-vdW-DF2": {"lattice_longer_by_percent": 0.1, "bond_from_its_O_to_Mo_ang": 2.27}, "vdW-DF2": {"lattice_longer_by_percent": 2.7, "bond_from_its_O_to_Mo_ang": 2.42}}, "orbital_levels_from_the_vacuum_eV": {"about": "An empty level within 1.2 eV of the vacuum is left out.", "r²SCAN+rVV10": {"free_adsorbate": {"highest_filled": -7.88, "lowest_empty": -2.14}}}, "runs_below": "They are those on the slab with its adsorbate, and any that ran out of memory. The references' had like inputs, and are left out with their warnings. The first steps were stopped after six on purpose, which the DFT code can call a failure.", "run_times": ["relaxations with a learned potential, and not DFT (80 atoms): 59 s on one shared H100.", "search for poses with the learned potential PET-MAD-S 1.6.0 and D3 (80 atoms): 1,118 s on 16 vCPUs (AMD EPYC).", "r²SCAN+rVV10 first steps from several poses in the DFT code, 4 runs (80 atoms): 929 to 2,062 s each on 8 vCPUs (AMD EPYC).", "r²SCAN+rVV10 relaxation, 10 runs (80 atoms): 243 to 1,994 s each on 8 vCPUs (AMD EPYC).", "r²SCAN+rVV10 single point, 3 runs (80 atoms): 289 to 451 s each on 16 vCPUs (AMD EPYC).", "run in the DFT code that needed more memory, 3 runs: 138 to 353 s each on 8 vCPUs (AMD EPYC).", "rev-vdW-DF2 relaxation, 2 runs (80 atoms): 521 to 792 s each on 8 vCPUs (AMD EPYC).", "rev-vdW-DF2 single point, 2 runs (80 atoms): 74 to 79 s each on 16 vCPUs (AMD EPYC).", "vdW-DF2 relaxation, 2 runs (80 atoms): 278 to 355 s each on 16 vCPUs (AMD EPYC).", "vdW-DF2 single point, 2 runs (80 atoms): 80 to 85 s each on 16 vCPUs (AMD EPYC)."]}